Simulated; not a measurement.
{"formula": "Ba7Cu3H17", "space_group": "P31c", "property": "band gap under pressure", "method": {"name": "r²SCAN, from cells of slightly less and more volume with the shape and atoms relaxed, at 0 K", "program": "dft", "known_error": "In our tests of r²SCAN on nine mostly stiff crystals without moments, the gap's dE/d ln V was on average 1.0 eV from the measured one and its dE/dP 7 meV per GPa, though a soft crystal's error per GPa can be many times that."}, "notes": ["The remaining notes are on the crystal's structure and ground state.", "The gap in r²SCAN is typically 20 to 30% too narrow, by our tests."], "caution": "Some of these results are doubtful; see the notes after them.", "values": {"gap_slope_with_pressure_meV_per_GPa": -14.5, "gap_slope_with_log_volume_eV": 0.46, "least_direct_gap_slope_with_log_volume_eV": 0.13, "hydrostatic_bulk_modulus_GPa": 32.0}, "structure": {"cell": {"a": 11.74, "c": 7.491}, "sites": [["Ba", "2b", "1/3", "2/3", 0], ["Ba", "6c", 0.104, 0.5445, 0.4803], ["Ba", "6c", 0.1235, 0.2714, 0.8362], ["Cu", "6c", 0.1595, 0.8185, 0.2482], ["H", "2b", "1/3", "2/3", 0.3329], ["H", "2b", "1/3", "2/3", 0.6437], ["H", "6c", 0.074, 0.6712, 0.1666], ["H", "6c", 0.0865, 0.9006, 0.1835], ["H", "6c", 0.0991, 0.404, 0.1593], ["H", "6c", 0.1236, 0.4975, 0.822], ["H", "6c", 0.1705, 0.823, 0.4654]], "relaxed_in": "r²SCAN", "starting_structure": "a calculated one from the Materials Project"}, "ground_state": {"method": "r²SCAN", "program": "dft", "energy_above_hull_meV_per_atom": 1, "band_gap_eV": 1.85, "magnetic_order": "none"}, "notes_on_the_results": {"notes": ["With 2% less and more volume (steps of 0.02 in ln V), and the shape and atoms relaxed, the pressure changes by +0.67 and −0.61 GPa, which is a bulk modulus of 32.0 GPa. Each 1% of volume changes a by 0.40% and c by 0.20%.", "The r²SCAN gap changes by −9 meV when squeezed and by +10 meV when stretched, so dE/d ln V is 0.46 eV and dE/dP is −14.5 meV per GPa.", "The least direct gap changes by −2 meV when squeezed and by +3 meV when stretched, so its dE/d ln V is 0.13 eV and its dE/dP is −3.9 meV per GPa.", "A slope of under 1 eV in the volume is within the method's error, so even its sign is unsure."]}, "run_times": {"this_property": ["r²SCAN relaxation in a fixed cell, 5 runs (54 atoms, 80 k-points): from 31 s (1 step) to 65 s (4 steps) on 16 vCPUs (AMD EPYC), summing to 4.4 min.", "r²SCAN single point with band energies, 3 runs (54 atoms, 12 k-points): from 8 s (bands at 12 k-points) to 26 s (bands at 24 k-points) on 16 vCPUs (AMD EPYC), summing to 59 s.", "Together these used 86 vCPU-minutes."]}}